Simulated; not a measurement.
{"what": "The passage of one NO molecule from the gas through monolayer h-BN with a four-atom hole (one N and its three neighbours) whose 6 rim atoms are replaced by O.", "series": ["Gases through monolayer h-BN with a four-atom hole (one N and its three neighbours) whose 6 rim atoms are replaced by O (the gas changes)", "NO through openings in monolayer h-BN (the opening changes)"], "method": "Plane-wave PAW DFT in VASP 6.6.1, with Gaussian smearing of 0.01 eV, and a correction of the energy for the cell's dipole. Structures, and every value that names no other method, are from r²SCAN+rVV10 on Γ alone, at its own lattice constant. Structures, paths and vibrations are on quicker settings (450 eV, coarser grids and softer datasets), and the values under energies are single points at 500 eV. At each minimum and top the next lower total moment was tried too. So was the next higher, if the free guest and the empty sheet have that much, if moments were opposed, or if the gap for turning a spin was under 1.2 eV. Where a low-lying state had two or more unpaired electrons on separate atoms, one start with those opposed was tried as well. The values of HSE06+D3(BJ), rev-vdW-DF2, RPBE+D3(0) are single points at those structures, from r²SCAN+rVV10's lowest spin state and any of another total within 0.4 eV, and not their own minima or saddles. D3 is added by the library dftd3, with no three-body term. The periodic cell is neutral, with one guest, and the sheet free-standing, with no substrate or field. Spin is collinear, with no spin–orbit coupling. Energies are static, with no zero-point or thermal terms, except where they say so.", "search": "The learned potential PET-MAD-S 1.6 proposed the structures. It relaxed the gas from 36 random places and turns within the sheet, each at a fixed height and within 2.7 Å of the defect's middle, and from ten above it. From 1 of the lowest of those in which the gas and the sheet stayed whole, it pulled the gas out to both sides, which gave 1 whole way through. r²SCAN+rVV10 followed the lowest from end to end, by our own optimiser: each image was relaxed across the path, with a spring to its proposed place, and the saddles of any highest humps were then converged with no spring. A saddle's order was tested only in the gas's own vibrations. Minima were relaxed in r²SCAN+rVV10 with every atom free and the cell fixed. No way was tried on which the gas comes out in pieces or changes atoms with the sheet, and reactions weren't searched for, so a lower route or minimum may exist.", "lab_check": "This kind missed four of its five marks against measurements, in r²SCAN+rVV10, one of them only for want of two rates. The barriers out of bilayer silica's cage for Ar, Kr and Xe are 1% under, 11% over and 22% over those that we infer from release temperatures on Ru (Zhong et al., Adv. Funct. Mater. 29, 1806583), so their rise from Ar to Xe is 57% too steep. Ten wells on graphene are 19% deeper in all than values scaled from graphite's, and neon's twice as deep. Three wells' heights are within 4%. Of twelve measured limits on rates through perfect sheets, ten are met, and for two we have no rate. We found no measured barrier for a known vacancy, boundary or hole, so those are unchecked.", "known_errors": "The search can miss a lower path or minimum. Eight random cases were searched again, harder and from another seed: seven gave the same within 2 meV, and one a top 16% higher. In cells 1.8 times as large, three cases on graphene and h-BN had tops and wells within 7%. The other functionals are at the main one's lattice constant, so part of their spread is strain. In graphene and h-BN, RPBE gains about 0.8 eV for each Å by which the sheet's bonds lengthen in all, which can be most of a low barrier, and rev-vdW-DF2 a third of that. On the chalcogenides that turns the relaxations' noise into up to 0.01 eV, or all of helium's well. ", "definitions": "Energies count from the free, relaxed gas and the empty sheet, unless they say otherwise. The path runs from above the sheet to below it. A height is that of the gas's centre of mass over the sheet's middle plane, as that lies about the opening. A well is a minimum in which the gas is whole, and none of its atoms lies within 1.2 times their covalent radii's sum of one of the sheet's. A minimum that fails that test counts as bonded, but for a noble gas's. The energy that is simply called the well's is that of the lowest before the path's first hump, or where the faces are alike, of any deeper one after its last, whose mirror image would come first. One within the opening is any between the first and last humps, and can lie outside the sheet. The contacts are the shortest, and the tightest for the atoms' covalent radii, and needn't be whole shells. An element's widening is the mean move, away from the gas and within the sheet's plane, of its atom that is nearest to the gas and any up to 0.3 Å further. A tilt is the angle of the line from its N to its O from the upward normal.", "doubts": ["Some of these results are doubtful; see the notes after them."], "empty_sheet": {"cell": "B33O6N29", "lattice_constant_A": 2.498, "faces_are_alike": true, "widest_straight_channel_radius_to_the_nuclei_A": 2.55, "buckling_A": 0.01, "cell_moment_muB": 0, "gap_between_the_cells_levels_at_Γ_eV": {"r²SCAN+rVV10": 5.37, "HSE06+D3(BJ)": 5.85}, "about": "It was relaxed from the lowest form that an earlier search, in our DFT code, had found from starts near the plain cut. One whose atoms have hopped to other sites could be lower.", "largest_move_as_the_opening_relaxed_A": 0.1}, "free_gas": {"bonds_A": ["N–O 1.159"], "moment_muB": {"r²SCAN+rVV10": 1.0, "HSE06+D3(BJ)": 1.0, "rev-vdW-DF2": 1.0, "RPBE+D3(0)": 1.0}}, "energies": {"top_over_the_free_gas_eV": {"r²SCAN+rVV10": 0.42, "HSE06+D3(BJ)": 0.61, "rev-vdW-DF2": 0.59, "RPBE+D3(0)": 0.79}, "well_over_the_free_gas_eV": {"r²SCAN+rVV10": -0.195, "HSE06+D3(BJ)": -0.144, "rev-vdW-DF2": -0.174, "RPBE+D3(0)": -0.148}, "well_after_the_top_over_the_free_gas_eV": {"r²SCAN+rVV10": -0.107, "HSE06+D3(BJ)": -0.07, "rev-vdW-DF2": -0.087, "RPBE+D3(0)": -0.065}, "top_over_the_well_eV": {"r²SCAN+rVV10": 0.62, "HSE06+D3(BJ)": 0.76, "rev-vdW-DF2": 0.76, "RPBE+D3(0)": 0.94}}, "agreement": {"top_over_the_free_gas": "The 4 functionals span 0.37 eV (88% of r²SCAN+rVV10's value), and agree on the sign.", "well_over_the_free_gas": "The 4 functionals span 0.051 eV (26% of r²SCAN+rVV10's value), and agree on the sign.", "note": "At the top the sheet's bonds are 0.13 Å shorter in all than when it is empty. By a fit across our cases, that alone raises RPBE+D3(0)'s value by about 0.1 eV, as the sheet isn't at its own lattice constant, so the spread here isn't that of the fully relaxed methods."}, "the_gas's_vibrations_per_cm": {"about": "Harmonic, with the sheet held still, and negative where imaginary. Those under about 100 are within the noise.", "free": [1979], "at_the_top": [173, 236, 246, 280, 2005], "along_the_path": -127}, "what_zero_point_energy_would_add_to_the_top_eV": 0.06, "rates": {"about": "Passages a second through one opening, from the gas at 1 bar, by harmonic transition-state theory with no tunnelling: the prefactor times exp(−top/kT). The prefactor has the ideal gas's free energy, and its vibrations and zero-point energy, free and at the top, with the sheet held still and soft or imaginary modes taken as at least 50 cm⁻¹. It counts one saddle, however many alike there are, and assumes that the opening is empty, so it's rough, by a factor of ten or more. A method whose rate would exceed that at which the gas arrives at the channel is left out.", "at_25_C": {"the_gas's_entropy_J_per_mol_K_without_its_orbital_degeneracy": 205, "log10_of_arrivals_per_s": 8.8, "log10_of_the_prefactor_per_s": 3.6, "log10_of_the_rate_per_s": {"r²SCAN+rVV10": -3.5, "HSE06+D3(BJ)": -6.7, "rev-vdW-DF2": -6.4, "RPBE+D3(0)": -9.8}, "spread_in_decades": 6.3}, "at_400_C": {"the_gas's_entropy_J_per_mol_K_without_its_orbital_degeneracy": 230, "log10_of_arrivals_per_s": 8.6, "log10_of_the_prefactor_per_s": 4.2, "log10_of_the_rate_per_s": {"r²SCAN+rVV10": 1.1, "HSE06+D3(BJ)": -0.4, "rev-vdW-DF2": -0.2, "RPBE+D3(0)": -1.7}, "spread_in_decades": 2.8}}, "well_before_the_top": {"height_A": 2.24, "from_the_axis_A": 0.19, "tilt_degrees": 99, "own_bonds_A": ["N–O 1.158"], "closest_contacts_A": ["N to O 2.97", "N to O 3.10", "O to O 3.14", "N to B 3.38", "O to O 3.16", "O to B 3.37"], "bader_charge_e": -0.01, "largest_move_of_a_sheet_atom_A": 0.07, "cell_moment_muB": {"r²SCAN+rVV10": 1.0, "HSE06+D3(BJ)": 1.0, "rev-vdW-DF2": 1.0, "RPBE+D3(0)": 1.0}, "gap_between_the_cells_levels_at_Γ_eV": {"r²SCAN+rVV10": 1.07, "HSE06+D3(BJ)": 2.89}}, "well_after_the_top": {"height_A": -2.34, "from_the_axis_A": 0.1, "tilt_degrees": 5, "own_bonds_A": ["N–O 1.158"], "closest_contacts_A": ["O to O 3.06", "O to O 3.08", "O to O 3.10", "O to O 3.14", "O to O 3.17", "O to B 3.36"], "bader_charge_e": -0.01, "largest_move_of_a_sheet_atom_A": 0.04, "cell_moment_muB": {"r²SCAN+rVV10": 1.0, "HSE06+D3(BJ)": 1.0, "rev-vdW-DF2": 1.0, "RPBE+D3(0)": 1.0}, "gap_between_the_cells_levels_at_Γ_eV": {"r²SCAN+rVV10": 0.96, "HSE06+D3(BJ)": 2.78}}, "top_of_the_path": {"height_A": -0.07, "from_the_axis_A": 0.04, "tilt_degrees": 6, "own_bonds_A": ["N–O 1.153"], "closest_contacts_A": ["N to O 2.64", "N to O 2.66", "O to O 2.61", "N to O 2.66", "O to O 2.62", "N to O 2.68"], "bader_charge_e": -0.01, "widening_A": {"O": 0.03}, "largest_move_of_a_sheet_atom_A": 0.25, "cell_moment_muB": {"r²SCAN+rVV10": 1.0, "HSE06+D3(BJ)": 1.0, "rev-vdW-DF2": 1.0, "RPBE+D3(0)": 1.0}, "gap_between_the_cells_levels_at_Γ_eV": {"r²SCAN+rVV10": 0.95, "HSE06+D3(BJ)": 2.74}, "energy_of_deforming_the_sheet_alone_eV": 0.06}, "path": {"about": "In r²SCAN+rVV10 on the quicker settings, with the smearing's entropy. Here energies count from the first image, in which the gas is already near the sheet, at about -0.06 eV from the free gas. The images include the saddles that were climbed. The others are only roughly relaxed, on springs, and can lie a few per cent over those. Of two humps that mirror each other only one was climbed.", "images_height_A": [3.37, 2.85, 2.33, 1.81, 1.3, 0.78, 0.26, -0.07, -0.78, -1.3, -1.82, -2.33, -2.85, -3.37], "images_eV": [0.0, -0.02, -0.02, 0.05, 0.19, 0.35, 0.46, 0.48, 0.32, 0.13, -0.01, -0.05, -0.03, 0.0], "images_tilt_degrees": [0, 1, 7, 2, 1, 1, 4, 6, 1, 5, 0, 5, 5, 2], "images_cell_moment_muB": [1.0, 1.0, 1.0, 1.0, 1.0, 1.0, 1.0, 1.0, 1.0, 1.0, 1.0, 1.0, 1.0, 1.0], "saddles": [{"height_A": -0.07, "eV": 0.48}]}, "structures": {"about": "Cartesian positions in Å, from r²SCAN+rVV10, of the guest and then of 24 of the sheet's atoms about its way.", "cell": [[14.99, 0.0, 0.0], [-7.495, 12.982, 0.0], [0.0, 0.0, 14.0]], "empty": ["B -2.44 2.88 0.00", "O -1.20 2.25 0.00", "N -2.49 4.33 0.00", "B 1.27 -3.55 0.00", "O 1.35 -2.17 0.00", "O 2.55 -0.08 0.00", "B 0.00 2.92 0.00", "O 1.20 2.25 0.00", "N 0.00 4.36 0.00", "B 2.53 -1.46 0.00", "N 3.77 -2.18 0.00", "B 3.71 0.67 0.00", "B 2.44 2.88 0.00", "N 3.69 2.13 0.00", "N 2.49 4.33 0.00", "N -4.99 -0.01 0.00", "N -3.77 -2.18 0.00", "B -3.71 0.67 0.00", "O -2.55 -0.08 0.00", "N -3.69 2.13 0.00", "B -1.27 -3.55 0.00", "N 0.00 -4.26 0.00", "B -2.53 -1.46 0.00", "O -1.35 -2.17 0.00"], "well_before_the_top": ["N -0.60 0.53 2.30", "O 0.29 -0.19 2.13", "B -2.44 2.88 -0.02", "O -1.20 2.25 -0.05", "N -2.49 4.33 0.00", "B 1.27 -3.55 -0.04", "O 1.35 -2.17 -0.07", "O 2.55 -0.09 -0.07", "B 0.00 2.92 -0.02", "O 1.20 2.25 -0.03", "N 0.00 4.36 0.02", "B 2.53 -1.46 -0.05", "N 3.77 -2.18 0.00", "B 3.71 0.67 -0.04", "B 2.44 2.88 -0.02", "N 3.68 2.13 -0.03", "N 2.49 4.33 0.01", "N -4.99 -0.01 0.01", "N -3.77 -2.18 0.02", "B -3.71 0.67 -0.01", "O -2.55 -0.09 -0.03", "N -3.68 2.13 -0.02", "B -1.27 -3.55 -0.01", "N 0.00 -4.25 -0.03", "B -2.53 -1.46 -0.01", "O -1.35 -2.17 -0.02"], "well_after_the_top": ["N -0.01 -0.13 -2.96", "O -0.07 -0.05 -1.81", "B -2.44 2.88 -0.01", "O -1.20 2.25 -0.01", "N -2.49 4.33 0.00", "B 1.27 -3.55 -0.02", "O 1.35 -2.17 -0.04", "O 2.55 -0.09 -0.03", "B 0.00 2.92 0.00", "O 1.20 2.25 0.00", "N 0.00 4.36 0.01", "B 2.53 -1.46 -0.02", "N 3.77 -2.18 0.00", "B 3.71 0.67 -0.01", "B 2.44 2.88 -0.01", "N 3.69 2.13 -0.01", "N 2.49 4.33 0.00", "N -4.99 -0.01 0.01", "N -3.77 -2.18 0.01", "B -3.71 0.67 0.00", "O -2.55 -0.09 0.00", "N -3.69 2.13 -0.01", "B -1.27 -3.55 -0.01", "N 0.00 -4.25 -0.02", "B -2.53 -1.46 0.00", "O -1.35 -2.17 0.00"], "top_of_the_path": ["N -0.02 0.10 -0.69", "O 0.01 -0.02 0.46", "B -2.44 2.89 0.13", "O -1.21 2.29 0.25", "N -2.49 4.33 0.08", "B 1.28 -3.56 -0.13", "O 1.37 -2.19 -0.19", "O 2.58 -0.09 -0.15", "B 0.00 2.94 0.20", "O 1.21 2.29 0.23", "N 0.00 4.37 0.10", "B 2.55 -1.47 -0.14", "N 3.78 -2.19 -0.07", "B 3.72 0.67 -0.05", "B 2.44 2.89 0.10", "N 3.69 2.13 0.02", "N 2.50 4.33 0.06", "N -5.00 -0.01 0.02", "N -3.78 -2.19 -0.03", "B -3.72 0.67 0.01", "O -2.58 -0.09 -0.05", "N -3.69 2.13 0.07", "B -1.28 -3.56 -0.10", "N 0.00 -4.26 -0.11", "B -2.55 -1.47 -0.06", "O -1.37 -2.19 -0.11"]}, "notes_on_the_results": {"doubts": ["1 of the proposed minima didn't relax in DFT, and could be lower."]}, "run_times": ["r²SCAN+rVV10 relaxations of the perfect sheet's unit in VASP, at eight lattice constants (2 atoms): 412 s on 8 vCPUs (AMD EPYC).", "r²SCAN+rVV10 relaxation in VASP, with any trials of other spin states, 5 runs (68 to 70 atoms): 237 to 21,995 s each on 16 vCPUs (AMD EPYC, Intel Xeon).", "r²SCAN+rVV10 relaxation in VASP, with any trials of other spin states (2 atoms): 1,289 s on 8 vCPUs (Intel Xeon).", "a search for resting places and paths, by the learned potential PET-MAD-S 1.6 (70 atoms): 362 s on 8 vCPUs (AMD EPYC).", "r²SCAN+rVV10 relaxation of one image across its path, in VASP, 14 runs (70 atoms): 458 to 5,444 s each on 16 vCPUs (AMD EPYC, Intel Xeon).", "r²SCAN+rVV10 search for a saddle in VASP, with the guest's vibrations and any trials of other spin states there (70 atoms): 4,623 s on 16 vCPUs (AMD EPYC).", "single points in VASP, with any trials of other spin states, by r²SCAN+rVV10, rev-vdW-DF2, RPBE+D3(0), 4 runs (68 to 70 atoms): 576 to 3,081 s each on 16 vCPUs (AMD EPYC).", "single points in VASP, with any trials of other spin states, by r²SCAN+rVV10, HSE06+D3(BJ), 4 runs (68 to 70 atoms): 384 to 931 s each on 32 vCPUs (AMD EPYC, Intel Xeon).", "single points in VASP, with any trials of other spin states, by r²SCAN+rVV10 (68 atoms): 296 s on 16 vCPUs (AMD EPYC).", "the guest's vibrations by finite differences, in r²SCAN+rVV10, in VASP (2 atoms): 1,518 s on 8 vCPUs (AMD EPYC).", "single points in VASP, with any trials of other spin states, by r²SCAN+rVV10, rev-vdW-DF2, RPBE+D3(0) (2 atoms): 642 s on 8 vCPUs (Intel Xeon).", "single points in VASP, with any trials of other spin states, by r²SCAN+rVV10, HSE06+D3(BJ) (2 atoms): 350 s on 8 vCPUs (Intel Xeon).", "single points in VASP, with any trials of other spin states, by r²SCAN+rVV10 (2 atoms): 184 s on 8 vCPUs (Intel Xeon)."]}